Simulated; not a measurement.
{"formula": "Mn3Cr2V(PO4)6", "space_group": "P1", "property": "band gap and magnetic moments under pressure", "method": {"name": "r²SCAN+U (U = 1.7 eV on Mn, 1 eV on Cr and 1 eV on V), from cells of slightly less and more volume with the shape and atoms relaxed, at 0 K", "program": "dft", "known_error": "In our tests of r²SCAN on nine mostly stiff crystals without moments, the gap's dE/d ln V was on average 1.0 eV from the measured one and its dE/dP 7 meV per GPa, though a soft crystal's error per GPa can be many times that, and those tests say nothing of a magnet's slopes."}, "notes": ["The remaining notes are on the crystal's structure and ground state.", "In our tests on oxides, the gap in r²SCAN with a U missed measured ones by 0.5 eV on average, and was about as often too wide as too narrow.", "r²SCAN+U can choose the wrong magnetic order, or give one to a crystal that really has none.", "With a U, an order of the d orbitals can distort a crystal far more than it really does."], "caution": "Some of these results are doubtful; see the notes after them.", "structure": {"cell": {"a": 8.24, "b": 8.243, "c": 8.383, "alpha": 62.2, "beta": 62.35, "gamma": 62.45}, "sites": [["Mn", "1a", 0, 0, 0], ["Mn", "1a", 0.2049, 0.206, 0.2073], ["Mn", "1a", 0.4904, 0.5073, 0.498], ["Cr", "1a", 0.3525, 0.3552, 0.3562], ["Cr", "1a", 0.847, 0.8585, 0.8536], ["V", "1a", 0.7042, 0.7056, 0.7131], ["P", "1a", 0.1025, 0.8052, 0.4166], ["P", "1a", 0.2982, 0.6095, 0.9088], ["P", "1a", 0.4051, 0.1102, 0.8018], ["P", "1a", 0.6066, 0.9024, 0.307], ["P", "1a", 0.8001, 0.4037, 0.104], ["P", "1a", 0.8927, 0.3111, 0.6028], ["O", "1a", 0.0355, 0.8496, 0.2586], ["O", "1a", 0.0941, 0.3105, 0.4586], ["O", "1a", 0.0957, 0.772, 0.924], ["O", "1a", 0.1703, 0.9516, 0.4024], ["O", "1a", 0.2434, 0.0411, 0.8451], ["O", "1a", 0.2605, 0.5987, 0.4285], ["O", "1a", 0.2965, 0.4637, 0.1079], ["O", "1a", 0.3281, 0.5397, 0.7591], ["O", "1a", 0.3845, 0.1752, 0.9503], ["O", "1a", 0.4213, 0.2627, 0.5977], ["O", "1a", 0.4567, 0.1033, 0.306], ["O", "1a", 0.4602, 0.6934, 0.8462], ["O", "1a", 0.533, 0.75, 0.3363], ["O", "1a", 0.5949, 0.415, 0.2486], ["O", "1a", 0.6091, 0.9477, 0.7787], ["O", "1a", 0.688, 0.8381, 0.4661], ["O", "1a", 0.7352, 0.3664, 0.5243], ["O", "1a", 0.7606, 0.9229, 0.1034], ["O", "1a", 0.7773, 0.6099, 0.9454], ["O", "1a", 0.8363, 0.4621, 0.6947], ["O", "1a", 0.8565, 0.2433, 0.0283], ["O", "1a", 0.9022, 0.1067, 0.7501], ["O", "1a", 0.9417, 0.7767, 0.6194], ["O", "1a", 0.9457, 0.3824, 0.1758]], "relaxed_in": "r²SCAN+U (U = 1.7 eV on Mn, 1 eV on Cr and 1 eV on V)", "starting_structure": "a calculated one from the Materials Project"}, "values": {"gap_slope_with_pressure_meV_per_GPa": null, "gap_slope_with_log_volume_eV": null, "least_direct_gap_slope_with_log_volume_eV": -0.85, "log_moment_slope_with_log_volume": 0.21, "hydrostatic_bulk_modulus_GPa": 138}, "ground_state": {"method": "r²SCAN+U", "program": "dft", "energy_above_hull_meV_per_atom": 90, "band_gap_eV": 0.23, "magnetic_order": "ferrimagnetic", "kind_of_order_is_decided_in_this_method": false}, "notes_on_the_results": {"notes": ["With 1% less and more volume (steps of 0.01 in ln V), and the shape and atoms relaxed, in the same magnetic order, the pressure changes by +1.41 and −1.35 GPa, which is a bulk modulus of 138 GPa. Each 1% of volume changes a by 0.39%, b by 0.39% and c by 0.47%, and the angles too.", "The r²SCAN+U gap changes by +21 meV when squeezed and by −15 meV when stretched. Those make no single slope. The squeezed side alone gives a dE/d ln V of −2.09 eV and the stretched side −1.51, and neither counts as a result.", "The least direct gap changes by +8 meV when squeezed and by −9 meV when stretched, so its dE/d ln V is −0.85 eV and its dE/dP is 6.2 meV per GPa.", "The integral of the spin density's size, which is 0.58 μB per atom, changes by −0.21% when squeezed and by +0.22% when stretched, so d ln m/d ln V is 0.21. The net moment doesn't change.", "A slope of under 1 eV in the volume is within the method's error, so even its sign is unsure.", "The remaining notes are on the crystal's structure and ground state.", "The crystal's relaxation began in space group R3 with 36 atoms in the primitive cell, and didn't keep that symmetry.", "The magnetic order is undecided, since the lowest states are too close to rank with confidence.", "The gap depends on the order: in r²SCAN+U and on the same k-points, another state, with opposed spins and no net moment, has a gap that is 0.14 eV wider."]}, "run_times": {"this_property": ["r²SCAN+U relaxation in a fixed cell, 11 runs (36 atoms, 5×5×5 k-mesh, spin-polarised): from 3.9 min (1 step) to 34 min (8 steps) on 16 vCPUs (Intel Xeon), summing to 2.9 h.", "r²SCAN+U single point with band energies, 3 runs (36 atoms, 5×5×5 k-mesh, bands at 231 k-points, spin-polarised): 5.0 to 7.3 min each on 16 vCPUs (Intel Xeon), summing to 18 min.", "Together these used 51 vCPU-hours."]}}